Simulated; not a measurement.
{"formula": "CaGaSn", "space_group": "P6_3/mmc", "property": "relaxed structure and formation energy", "method": {"name": "r²SCAN", "program": "dft", "known_error": "On alloys and other crystals with few anions or none in our tests, it missed measured formation enthalpies by 0.05 eV per atom and volumes by 1.5% on average. Its competing phases and elements may have used one too. Put on one zero, their energies agreed within 0.13 meV per atom in nine of ten, but about one magnetic run in fifty ended in another state."}, "notes": ["A learned potential took the relaxation's first steps, and DFT finished it. No distortion of lower symmetry was looked for, except any that an order of spins or orbitals brings, so the crystal may be unstable against one.", "The values with spin–orbit coupling rest on a further run, with no atom moved. All the others leave it out.", "The hull is built from a list of measured and predicted phases of these elements, in the same method. Most of those were relaxed by a learned potential and then loosely by DFT, which in a few left the potential's cell as it was.", "The states at the Fermi level are averaged over about 0.1 eV.", "A label such as Ca1 counts that element's sites, in the structure's order.", "The formation energy is relative to fcc Ca, α-Ga and grey Sn.", "r²SCAN puts grey tin, the reference for Sn, about 0.1 eV per atom too far below white tin, the metal (against the real difference in Mehl et al., arXiv:2010.07168). So a metal's formation energy can be about 0.1 eV too high for each Sn atom, as our fit to measured intermetallics also finds, with a wide scatter. That changes its energy above the hull only where elemental Sn is a competing phase."], "structure": {"cell": {"a": 4.468, "c": 17.753}, "sites": [["Ca", "2a", 0, 0, 0], ["Ca", "2b", 0, 0, 0.25], ["Ga", "4f", "1/3", "2/3", 0.1665], ["Sn", "4f", "1/3", "2/3", 0.6146]], "relaxed_in": "r²SCAN", "before_relaxation": {"source": "a calculated one from the Materials Project", "space_group": "P6_3/mmc", "cell": {"a": 4.472, "c": 17.803}, "sites": [["Ca", "2a", 0, 0, 0], ["Ca", "2b", 0, 0, 0.25], ["Ga", "4f", "1/3", "2/3", 0.1666], ["Sn", "4f", "1/3", "2/3", 0.6147]]}}, "values": {"formation_energy_eV_per_atom": -0.595, "energy_above_hull_meV_per_atom": 0, "cohesive_energy_eV_per_atom": 3.32, "band_gap_eV": 0.0, "states_at_fermi_level_per_eV_per_atom": 0.1, "unenhanced_sommerfeld_coefficient_mJ_per_K2_per_mol_of_atoms": 0.23, "density_g_per_cm3": 4.95, "volume_Å3_per_atom": 25.57, "magnetic_order": "none", "formation_energy_with_spin_orbit_eV_per_atom": -0.596, "band_gap_with_spin_orbit_eV": 0.0, "states_at_fermi_level_with_spin_orbit_per_eV_per_atom": 0.1, "dimensions_of_bonding": 3, "is_polar": false, "nearest_neighbours_Å": {"Ga–Sn": 2.74, "Ca–Ga": 2.98, "Ca–Sn": 3.29}, "neighbours": {"Ca1": "6 Sn at 3.29 Å [octahedron, angles 86 to 94°]", "Ca2": "6 Ga at 2.98 Å and 6 Sn at 3.53 Å", "Ga": "3 Sn at 2.74 Å, 1 Ga at 2.96 Å and 3 Ca at 2.98 Å", "Sn": "3 Ga at 2.74 Å and 6 Ca (3 at 3.29 and 3 at 3.53 Å)"}, "lowest_mixture_of_other_formulas": [{"formula": "CaGa2", "space_group": "P6_3/mmc", "share_of_atoms": 0.5, "formation_energy_eV_per_atom": -0.601, "structure_is_from": "the Materials Project"}, {"formula": "CaSn2", "space_group": "R-3m", "share_of_atoms": 0.5, "formation_energy_eV_per_atom": -0.548, "structure_is_by_analogy": true}], "energy_above_that_mixture_meV_per_atom": -21}, "notes_on_the_results": {"notes": ["Learned potentials relaxed some other structures of this formula and put them higher, and DFT didn't calculate them. The nearest is in space group P-6m2, and is estimated to lie about 115 meV per atom higher.", "The relaxed crystal is itself among the listed phases, one from the Materials Project, and the Materials Project or the COD lists a sample in its space group.", "No moments survive from a start with parallel spins.", "Its electrons could fill whole bands, but these overlap the next by at least 0.78 eV."]}, "run_times": {"relaxation_and_ground_state": ["r²SCAN single point, 4 runs (12 atoms): from 10 s (128 k-points, light settings) to 15 s (128 k-points, spin-polarised, light settings) on 4 vCPUs (AMD EPYC), summing to 51 s.", "r²SCAN relaxation (12 atoms, 243 k-points, 5 steps): 8 s on 16 vCPUs (AMD EPYC).", "r²SCAN single point with band energies (12 atoms, 243 k-points, bands at 90 k-points): 12 s on 16 vCPUs (AMD EPYC).", "r²SCAN single point with density of states (12 atoms, 98 k-points, 784-point k-mesh for the density of states): 10 s on 16 vCPUs (AMD EPYC).", "r²SCAN+SOC single point with density of states (12 atoms, 98 k-points, 784-point k-mesh for the density of states): 23 s on 16 vCPUs (AMD EPYC).", "Together these used 18 vCPU-minutes."]}}